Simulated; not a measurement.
{"film": "amorphous In–Ga oxide (In:Ga = 1:2)", "defect": "one added H", "method": "Plane-wave PAW DFT in VASP 6.6.1, with the potentials In_d, Ga_d_GW, Zn, O and H, at 450 eV, in a periodic amorphous cell of about 72 metal atoms, made self-consistent at the one k-point (¼, ¼, ¼). Each run begins with a rough one in PBEsol, which in a charged cell gives a BRMIX warning, as it starts from neutral atoms. Every run is a single point at a structure that r²SCAN relaxed in our DFT code, in a cell that a learned potential had quenched. A defect's structure is a minimum from a search about one site. It needn't be the lowest there, nor its charge the stable one. The cell has one defect for about 100 O, and a uniform background cancels any charge. Its O are matched to the perfect film's by the least movement, which also names any vacant site, and a distance from the defect is from the nearest of that site and its H. r²SCAN and LAK are meta-GGAs, and HSE06 is a screened hybrid. A quadrupole coupling, as NMR sees it, is C_Q = eQV_zz/h, where V_zz is the largest principal value in size of the electric field gradient at the nucleus, with the atoms at rest and no spin. η is that tensor's asymmetry, from 0 to 1, and near 1 the sign of C_Q means little. Q is 2.85783 for ²H, −25.58 for ¹⁷O, 772 for ¹¹⁵In, 107 for ⁷¹Ga and 122 for ⁶⁷Zn, in mb (Pyykkö, Mol. Phys. 116, 1328, 2018), the last good to 8%. The cores are frozen, so their polarisation is left out. The atoms described are any H, any hydroxyl's O, the nearest metal to any H on metal and, where electrons are trapped, the nearby metal or pair of metals whose spheres gain most s electrons in r²SCAN. Beside an H, those must also match the metals that hold the electrons in our DFT code. If that leaves no O or no metal, the most changed one is added, which is that within 4 Å whose 1s level the defect moves most, up or down. In, Ga and Zn count as bonded to O within 2.65, 2.35 and 2.5 Å, and to H within 2.45, 2.2 and 2.25, and H to O within 1.3.", "film's_making": "The film is modelled by 8 cubic, periodic and stoichiometric cells of 180 atoms, with no surface and no hydrogen of their own. A learned potential cooled each from a melt, at 10 K/ps from 1,900 to 700 K, at no pressure. r²SCAN relaxed the cells to zero pressure, though a cube keeps a shear stress of about 1 GPa, and aged them: it put a vacancy (neutral, and +2) or a proton at each O, or a hydride beside each metal atom, relaxed, undid that and relaxed again, and kept any form that was over 0.04 eV lower with no O–O or metal–metal bond. A wider search can still find lower ones. A sputtered or ALD film isn't made so, and its structure may differ.", "known_errors": "Against PySCF's r²SCAN with all electrons in 11 small molecules, the gradients at In, Ga and Zn were on average 10 to 12% too small with the usual potentials, and 2 to 4% with semicore ones, which free the next s and p shells. With either they were about 4% too small at O, and 3% too large at H. In four cells of amorphous InGaZnO₄, semicore potentials raised In's by 10%, Ga's by 9% and Zn's by 4%. No value here is corrected for that. In five defects' cells with the usual potentials, a cutoff of 600 eV or four k-points moved an element's in r²SCAN by under 1% on average. No larger cell was tried, and no second code has repeated a film.", "lab_check": "Against seven measured couplings of Zn, Ga and O in crystalline oxides and hydroxides, r²SCAN's median miss was 20%, which misses our bar of 15%, LAK's 20% and HSE06's 18%. r²SCAN's were 20 to 26% too small at three Ga, 43% at the one Zn, and up to 17% too large at three O. With semicore potentials, which we tried afterwards, its median miss was 18%. We found none at In or H, or in a film.", "series": "Quadrupole couplings: added H atoms in amorphous In–Ga oxide (In:Ga = 1:2)", "cell": {"name": "cell 7, site 131", "atoms_with_no_defect": "In24 Ga48 O108", "side_Å": 13.11, "film's_density_g/cm³": 5.82}, "charge": "−1", "hydrogen_is": "a hydroxyl", "atoms_within_4_Å_of_the_defect_or_described_below,_by_their_numbers_in_this_cell,_xyz_in_Å": "H 180: 0.00 0.00 0.00; O 137: 0.79 0.53 0.26; O 107: -1.46 -0.66 -0.63; Ga 48: 2.38 -0.57 0.39; In 2: 0.11 2.20 1.40; O 139: -0.14 0.64 -2.59; Ga 38: -2.51 0.90 -0.78; O 118: -1.91 2.12 0.46; In 4: -0.56 -1.38 -2.49; Ga 43: -2.05 -2.05 0.43; Ga 65: 1.19 -1.50 2.52; O 133: 2.94 0.09 -1.37; O 106: 0.95 -2.60 -1.70; O 166: 0.84 3.12 -0.46; In 17: 1.70 1.42 -2.44; O 127: -0.65 -3.22 0.77; O 79: -0.98 1.45 3.06; O 131: -2.78 -1.26 1.87; O 75: -2.55 1.95 -2.32", "about_this_form": ["Its H is bonded as at charge +1, and metals nearby trap the two further electrons. Except in Ga-rich films with no In, such forms nearly always lie over their site's form at +1 in HSE06, even with the Fermi level at the conduction edge.", "The film doesn't go back once this defect is undone, so its changes include a lasting rearrangement."], "nuclei": [{"nucleus": "²H of atom 180", "is": "a hydroxyl's H", "neighbours_(and_how_many_O_each_metal_has)": "nearest O at 0.984 and 1.72 Å; its O has Ga at 1.94 Å (4 O), In at 2.13 Å (6 O)", "C_Q_MHz": {"r²SCAN": 0.23, "LAK": 0.229, "HSE06": 0.231}, "η": {"r²SCAN": 0.1, "LAK": 0.11, "HSE06": 0.1}}, {"nucleus": "¹⁷O of atom 137", "is": "a hydroxyl's O", "neighbours_(and_how_many_O_each_metal_has)": "Ga at 1.94 Å (4 O), In at 2.13 Å (6 O); H at 0.984 Å", "from_the_defect_Å": 0.98, "in_the_perfect_film": "Ga at 1.83 Å (4 O), Ga at 1.88 Å (4 O), In at 2.29 Å (6 O)", "moved_from_there_Å": 1.28, "in_the_perfect_film_in_r²SCAN": {"C_Q_MHz": 6.28, "η": 0.29}, "C_Q_MHz": {"r²SCAN": 6.89, "LAK": 6.81, "HSE06": 7.1}, "η": {"r²SCAN": 0.55, "LAK": 0.65, "HSE06": 0.52}}, {"nucleus": "⁷¹Ga of atom 65", "is": "a metal with a share of the trapped electrons", "neighbours": "O at 1.90, 1.94 and 2.16 Å; nearest metal Ga at 2.62 Å", "from_the_defect_Å": 3.17, "in_the_perfect_film": "O at 1.82, 1.86, 1.88 and 1.98 Å; nearest metal Ga at 3.03 Å", "moved_from_there_Å": 0.37, "s_electrons_gained_in_r²SCAN": 0.2, "in_the_perfect_film_in_r²SCAN": {"C_Q_MHz": -14.8, "η": 0.49}, "C_Q_MHz": {"r²SCAN": -36.1, "LAK": -37.7, "HSE06": -37.9}, "η": {"r²SCAN": 0.76, "LAK": 0.74, "HSE06": 0.76}}], "other_atoms_within_4_Å": {"columns": "the atom (and its neighbours), its distance from the defect in Å, C_Q in MHz in the perfect film in r²SCAN, the same here in r²SCAN, LAK and HSE06, and η here in r²SCAN", "rows": ["O 107 (InGa2) 1.72 4.98 -4.06 -3.92 -4.16 0.92", "Ga 48 (4 O) 2.48 -13.7 18.0 18.4 18.6 0.31", "In 2 (6 O) 2.61 108 -131 -130 -139 0.94", "O 139 (In2Ga) 2.67 3.94 4.80 4.53 5.01 0.47", "Ga 38 (4 O) 2.78 11.8 -11.1 -11.1 -11.5 0.92", "O 118 (InGa2) 2.89 5.40 5.29 4.97 5.49 0.60", "In 4 (5 O, was 6 O) 2.90 -139 162 160 168 0.71", "Ga 43 (4 O) 2.93 -11.5 5.9 5.8 6.2 0.78", "O 133 (In2Ga) 3.25 -2.77 -2.99 -2.80 -3.18 0.72", "O 106 (InGa2) 3.25 4.98 3.18 2.93 3.36 0.43", "O 166 (InGa2, was In2Ga2) 3.26 3.93 4.11 3.91 4.23 0.63", "In 17 (4 O, was 6 O) 3.30 -352 -335 -333 -352 0.40", "O 127 (InGa2) 3.37 5.52 5.73 5.41 5.96 0.43", "O 79 (In3) 3.52 4.60 4.83 4.50 5.04 0.92", "O 131 (InGa2) 3.58 5.38 5.39 5.01 5.63 0.30", "O 75 (InGa2) 3.96 4.78 5.22 4.89 5.40 0.59"]}, "run_times": ["r²SCAN ground state, with core levels and field gradients, in VASP, 2 runs (180 to 181 atoms): 566 to 808 s each on 16 vCPUs (AMD EPYC, Intel Xeon).", "LAK ground state, with core levels and field gradients, in VASP (181 atoms): 800 s on 16 vCPUs (Intel Xeon).", "HSE06 ground state, with core levels and field gradients, in VASP (181 atoms): 2,881 s on 16 vCPUs (Intel Xeon)."]}